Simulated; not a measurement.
{"property": "binding of a point defect to a dislocation", "host": "InP", "host_structure": "zinc-blende", "dislocation": "Lomer edge dislocation", "burgers_vector": "1/2⟨110⟩, 4.18 Å long", "line": "⟨110⟩", "glide_plane": "{001}", "core": "In core", "form": "5/7 ring (rings as seen along the line)", "defect": "Mn in place of In", "series": ["Substitutes for In, and its vacancy, at the Lomer edge dislocation (In core) in InP, by defect", "Mn in place of In at the dislocations of InP, by dislocation"], "definition": "The defect's energy in the perfect crystal less that at its best place found at the core, each over the same cell without it, so that a positive value means attraction. The defect is defined by the atoms added and removed, and may take any shape. The main value has the Fermi level at the middle of each method's own gap, and on each side the charge that HSE06 makes stable there, among those found. The cores' own bands keep their filling.", "cell": "A periodic cell of 560 atoms, 16.7 Å long along the line, has two straight dislocations of opposite sign. Each lies 21 Å from the nearest other, and the cell was strained to cancel its mean stress, except along the line. The two cores are chemically unlike, and can carry opposite charges, which shifts each one's electrostatic potential. One dislocation takes the defect.", "method": "Plane-wave PAW DFT in our DFT code, at 0 K, with no vibrations or spin–orbit coupling. Every run has a cutoff of 330 eV (the middle of its fade, and below the program's default for many elements) and Gaussian smearing of 0.01 eV. r²SCAN relaxed the structures, at its own lattice. The values in HSE06 and a dielectric-dependent r²SCAN hybrid (10.3% exact exchange, which is 1/ε∞ in r²SCAN) are single points on those. Each supercell's energy follows our DFT code's search for lower electronic states, magnetic ones included. The reference is a perfect supercell of 576 atoms with the same length along the line. Forces are under 0.02 eV/Å, at the k-point (¼, ¼, ¼). Charged cells have Kumagai and Oba's correction, with r²SCAN's static permittivity (a mean of 12.7), and the two cells are aligned by the potential at the atoms farthest from the cores. A charge counts only where our own test finds its carriers bound to the defect, and not spread through the cell or along a core. A carrier that only a hybrid's own relaxation would trap is missed.", "search": "At the core the learned potential PET-OMat made 54 relaxations, from unlike sites and from random leaps. At each charge of the main search another learned potential relaxed 32 starts. DFT relaxed 25 structures: the lowest of those and some sites picked for their strain or bonding, and at other charges its own lowest and some with a bond opened. The perfect crystal was searched likewise, with 5 in DFT. At the charge +3 at the core, HSE06 was also run on a structure of higher spin (3 P at 2.35–2.36 Å, 2.9 Å from the core's middle), which in r²SCAN has 5 μB and lies 0.14 eV above the best. Each hybrid that ran at that charge takes the lower of the two, which in HSE06 is that structure. At the charge +2 at the core, HSE06 was also run on a structure of higher spin (3 P at 2.35–2.36 Å, 2.9 Å from the core's middle), which in r²SCAN has 4 μB and lies 0.23 eV above the best. Each hybrid that ran at that charge takes the lower of the two, which in HSE06 is that structure. At the charge +1 at the core, HSE06 was also run on a structure of higher spin (4 P at 2.48–2.72 Å, 2.8 Å from the core's middle), which in r²SCAN has 5 μB and lies 0.24 eV above the best. Each hybrid that ran at that charge takes the lower of the two, which in HSE06 and the dielectric-dependent r²SCAN hybrid is that structure.", "known_errors": "This kind of calculation missed its small check against measurements. In Si, r²SCAN binds neutral O 44% and neutral B 90% more strongly than measured, and neutral Au 53% more weakly, though measurements average over sites. A weaker check of sites, mostly against images of nitride alloys, passed with 9 of 10: in eight cases in GaN, AlN and diamond (four from one experiment) r²SCAN puts the solute on the observed side of the core, as its size alone would, and in GaN it picks the dislocation that gathers more Al, but not the one that gathers more Mg. Binding energies in other hosts, and the charge levels, are unchecked. In 15 repeats, a cell with 1.8 times the atoms changed r²SCAN's binding by 0.025 eV (3%) on average, and by up to 0.08 eV (20%) for a charged dopant in GaAs. In 5, a longer line changed it by 0.016 eV (1%) on average. In 29 random cases, two searches from different seeds, one twice as wide and neither with exchanges of atoms, gave main values within 0.05 eV in 25. For a vacancy and an interstitial in SiC they differed by 0.6 and 0.7 eV (19 and 66%). In 6 cases the energy at some charge differed by over 0.1 eV, so the other charges and the levels are less sure. On 67 bindings in 14 semiconductors, r²SCAN in VASP differed by 0.024 eV (2%) on average, and at most by 0.18 eV (43%), for Cu in InP. That leaves out five in which VASP ended in another spin state, and those in which it gave no value. In 58 tests of r²SCAN, PBEsol and RPBE on small cells, these settings gave forces within 0.5% of those at 600 eV with the default cores.", "doubts": ["A charged defect's binding here includes the electrostatic potential of a charged line, which depends on the distance to the other core, and in a real crystal on its screening.", "Some of these results are doubtful; see the notes after them."], "charge": {"at_the_core": 1, "in_the_perfect_crystal": -1}, "binding_energy_eV": {"r²SCAN": 0.18, "HSE06": 0.24, "dielectric-dependent r²SCAN hybrid": 0.04}, "by_charge": {"+3": {"r²SCAN at the core": "4 P at 2.24–2.28 Å, 1.0 μB, but not stable while the clean core is neutral, so the core itself may hold these carriers", "r²SCAN in the perfect crystal": "not calculated"}, "+2": {"r²SCAN at the core": "4 P at 2.22–2.27 Å, 2.0 μB, but not stable while the clean core is neutral, so the core itself may hold these carriers", "r²SCAN in the perfect crystal": "leaves holes in a band"}, "+1": {"r²SCAN at the core": "4 P at 2.27–2.30 Å, 3.0 μB", "r²SCAN in the perfect crystal": "4 P at 2.42 Å, 3.0 μB", "binding_eV": {"r²SCAN": 1.04, "HSE06": 1.53}}, "0": {"r²SCAN at the core": "4 P at 2.40–2.54 Å, 4.0 μB", "r²SCAN in the perfect crystal": "4 P at 2.43 Å, 4.0 μB", "binding_eV": {"r²SCAN": 0.47, "HSE06": 0.62}}, "−2": {"r²SCAN at the core": "not calculated", "r²SCAN in the perfect crystal": "leaves electrons in a band"}}, "by_place": {"about": "r²SCAN's binding at each unlike place that it relaxed, with the charge 0 there and in the perfect crystal. It leaves out 3 where the defect didn't hold that charge or the other dislocation changed, which may be lower. ", "columns": ["x from the core's middle (Å)", "y", "the clean site's volume (% over the crystal's)", "nearest atoms", "binding (eV)"], "rows": [[5.2, -1.6, 0.0, "4 P at 2.40–2.54 Å", 0.47], [0.0, -5.0, -9.2, "4 P at 2.31–2.37 Å", 0.44], [-9.4, -1.6, 0.7, "4 P at 2.42–2.55 Å", 0.41], [-1.6, -2.2, 5.7, "3 P + 1 In at 2.36–2.84 Å", 0.27], [0.0, 4.0, 9.9, "4 P at 2.56–2.58 Å", 0.2]]}, "structures_in_r²SCAN": {"about": "Of the main states. Atoms are given in Å from the guest, with z along the line, and at the core y normal to {001}. The crystal's nearest neighbours are 2.56 Å apart. A Löwdin charge depends on its basis, and suits only a comparison of the two places.", "clean_core": {"period_ang": 4.18, "in_8.35_ang_of_line": {"rings_of_3_4_5_or_7_atoms": {"5": 4, "7": 4}, "atoms_without_their_four_usual_neighbours": {"In bonded to 1 In and 3 P": 4}}, "shortest_and_longest_bonds_ang": {"In–P": [2.47, 2.79], "In–In": [2.74, 2.74]}, "least_and_greatest_bond_angle_deg": [99, 133]}, "at_the_core": {"ang_from_the_core's_middle": 5.1, "side": "the extra half-plane's (compressed)", "clean_site's_Voronoi_volume_percent_over_the_crystal's": -9.2, "clean_site's_neighbours": {"P": 4}, "electron's_potential_energy_at_the_clean_site_over_the_far_atoms'_eV": 0.72, "nearest_atoms": "4 P at 2.27–2.30 Å", "ang_off_its_site": 0.18, "host_atoms_that_moved_over_0.3_bonds": 0, "Lowdin_charge_e": 0.94, "moment_added_to_the_cell_muB": 3.0, "guest's_Hirshfeld_moment_muB": 3.17, "charge_correction_eV": 0.06, "atoms": ["Mn 0.00 0.00 0.00", "P -1.67 1.53 -0.01", "P 1.67 1.54 0.00", "P 0.00 -1.06 -2.04", "P 0.00 -1.07 2.04", "In 3.85 0.27 0.00", "In -3.86 0.27 0.00", "In 2.04 -2.56 -2.07", "In -2.04 -2.56 2.08", "In 2.04 -2.56 2.08", "In -2.04 -2.56 -2.08", "In -1.36 3.04 2.10", "In 1.36 3.04 2.11", "In 1.36 3.04 -2.11", "In -1.36 3.04 -2.11", "In 0.00 0.19 4.23", "In 0.00 0.19 -4.23", "P 2.08 -3.98 0.00", "P -2.08 -3.98 0.00"]}, "in_the_perfect_crystal": {"nearest_atoms": "4 P at 2.46 Å", "ang_off_its_site": 0.0, "host_atoms_that_moved_over_0.3_bonds": 0, "Lowdin_charge_e": 1.09, "moment_added_to_the_cell_muB": 5.0, "guest's_Hirshfeld_moment_muB": 4.35, "charge_correction_eV": 0.05, "atoms": ["Mn 0.00 0.00 0.00", "P 1.16 -0.82 -2.01", "P 1.16 -0.82 2.01", "P -2.32 -0.82 0.00", "P 0.00 2.46 0.00", "In -2.41 -3.35 0.00", "In -3.59 -0.02 -2.05", "In -1.18 3.39 -2.05", "In 1.20 -3.35 -2.09", "In 2.36 3.39 0.00", "In 3.56 -0.02 -2.09", "In 1.20 -3.35 2.09", "In -3.59 -0.02 2.05", "In -1.18 3.39 2.05", "In 3.56 -0.02 2.09", "In 0.02 -0.02 -4.13", "In 0.02 -0.02 4.13"]}}, "notes_on_the_results": {"doubts": ["The main value in HSE06 and the dielectric-dependent r²SCAN hybrid is for another structure at the core, which was relaxed with 5 μB, while r²SCAN's has 3.", "So whatever happens over about 5 Å from a core may owe more to the cell than to a lone dislocation.", "At +1 HSE06's state has a bond of the core opened beside the guest, as when the clean core traps two holes."]}, "run_times": ["r²SCAN relaxation of the host alone in the dipole's cell, with a search for lower electronic states, in our DFT code (560 atoms): 52 s on one H200.", "a search of a defect's sites and shapes, with the learned potential PET-OMat, 2 runs (560 to 576 atoms): 125 to 236 s each on 16 vCPUs (AMD EPYC, Intel Xeon).", "r²SCAN relaxation of the defect in the dipole's cell, with a search for lower electronic states, in our DFT code, 25 runs (560 atoms): 85 to 197 s each on one H100.", "relaxations with a learned potential, and not DFT, 11 runs (560 to 576 atoms): 2 to 10 s each on one shared H100.", "HSE06 single point of the defect in the dipole's cell, with a search for lower electronic states, in our DFT code, 9 runs (560 atoms): 153 to 351 s each on one H100.", "HSE06 single point of the host alone in the dipole's cell, with a search for lower electronic states, in our DFT code (560 atoms): 99 s on one H200.", "r²SCAN relaxation of carriers that the clean core traps, in the dipole's cell, with a search for lower electronic states, in our DFT code (560 atoms): 52 s on one H200.", "HSE06 single point of carriers that the clean core traps, in the dipole's cell, with a search for lower electronic states, in our DFT code (560 atoms): 107 s on one H100.", "r²SCAN relaxation of carriers that the clean core traps, in the dipole's cell, with a search for lower electronic states, in our DFT code (560 atoms): 63 s on one H100.", "dielectric-dependent r²SCAN hybrid single point of the defect in the dipole's cell, with a search for lower electronic states, in our DFT code, 3 runs (560 atoms): 273 to 364 s each on one H100.", "dielectric-dependent r²SCAN hybrid single point of the host alone in the dipole's cell, with a search for lower electronic states, in our DFT code (560 atoms): 132 s on one H200.", "r²SCAN relaxation of the host alone in the perfect supercell, with a search for lower electronic states, in our DFT code (576 atoms): 46 s on one H100.", "r²SCAN relaxation of the defect in the perfect supercell, with a search for lower electronic states, in our DFT code, 5 runs (576 atoms): 91 to 128 s each on one H100.", "HSE06 single point of the defect in the perfect supercell, with a search for lower electronic states, in our DFT code, 3 runs (576 atoms): 279 to 407 s each on one H100.", "HSE06 single point of the host alone in the perfect supercell, with a search for lower electronic states, in our DFT code (576 atoms): 111 s on one H200.", "dielectric-dependent r²SCAN hybrid single point of the defect in the perfect supercell, with a search for lower electronic states, in our DFT code (576 atoms): 277 s on one H100.", "dielectric-dependent r²SCAN hybrid single point of the host alone in the perfect supercell, with a search for lower electronic states, in our DFT code (576 atoms): 148 s on one H200.", "r²SCAN relaxation of the host after the guest has left, in the dipole's cell, with a search for lower electronic states, in our DFT code, 2 runs (560 atoms): 67 to 72 s each on one H100."]}